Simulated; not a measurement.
{"material": "amorphous Mg₀.₅Si₀.₅O₁.₂₉N₀.₁₄ on GaN", "family": "amorphous insulators on GaN and silicon carbide", "design": {"channel": "GaN", "host": "Mg", "guest": "Si", "share": 0.5, "nitrogen": 0.1}, "what": "one cell of amorphous Mg₀.₅Si₀.₅O₁.₂₉N₀.₁₄", "formula": "Mg26N8O66Si26", "method": "Quenched from the melt with the learned potential PET-MAD, which also gave the vibrations, and relaxed with its cell in r²SCAN (our DFT code). The gap with vibrations is from one snapshot, so its difference from the gap at rest is noisy. A gap is at Γ. It passes over one filled level for every 20 anions, and up to as many empty ones that are spread over fewer than ten atoms. The optical permittivity is from r²SCAN in VASP.", "check_against_measurements": {"summary": "Barriers for holes were compared with 18 photoemission values from three groups, mostly of simple oxides on GaN. A change of insulator within one group's values was 0.63 eV off, against 1.03 eV for predicting no change, but among the metal oxides alone it was hardly better than predicting no change. Barriers for electrons failed the same check (1.6 eV off, no better than no change), and oxynitrides, the interface's own dipole and the other properties are unchecked.", "properties": {"barrier for holes": {"bar": "missed, with an error in a change of 0.63 eV, where 0.5 was allowed and predicting no change gives 1.03", "least_change_taken_as_resolved": "0.65 eV"}}, "failed": {"barrier for electrons": "an error in a change of 1.63 eV, against a bar of 0.50 and 1.60 for predicting no change"}}, "known_limit": "Against 12 measured cases on GaN and SiC, ten of this method's conduction edges were within about 0.8 eV, as often high as low. MgO's was about 3 eV too low, and that of an oxide of Al and Ti 1.5 eV too high. So a change in the barrier for electrons between insulators was no better than predicting none.", "caveats": ["By our own rule, a cell is partly crystallised if its cations' strongest Bragg peak is over half a perfect crystal's. Glassy ones have 0.15 to 0.4 of it, and some lie between.", "The hybrid's gaps of these glasses can miss those of real films by about 2 eV either way. Silica's is 9.9 eV against a measured 8.9 (Afanas'ev and Stesmans, 2000), and MgO's barriers on GaN are 2.3 eV for holes and 0.1 for electrons, against a measured 1.2 and 2.8 (Supardan and colleagues, 2019)."], "quench_ps": 14.1, "partly_crystallised": false, "density_g_cm3": 2.583, "optical_permittivity_zz": 2.535, "gap_ev": {"r2scan": 3.903, "hse06": 4.878, "dielectric_dependent_pbe0": 6.986, "dielectric_dependent_pbe0_with_vibrations": 6.733}, "cations": {"Mg": {"anions_around": 4.462, "median_bond_angstrom": 2.006}, "Si": {"anions_around": 4.0, "median_bond_angstrom": 1.641}}, "largest_force_left_ev_angstrom": 0.051, "structure_from_learned_potential": {"lattice_angstrom": [[11.826, 0.0, 0.0], [0.0, 11.826, 0.0], [0.0, 0.0, 11.826]], "sites_fractional": [["Si", 0.7489, 0.2827, 0.3912], ["O", 0.0031, 0.3556, 0.9619], ["N", 0.6402, 0.255, 0.8965], ["O", 0.3457, 0.4006, 0.7606], ["O", 0.0575, 0.1005, 0.5833], ["O", 0.6069, 0.4798, 0.969], ["O", 0.0556, 0.2296, 0.7759], ["Si", 0.2699, 0.4971, 0.8269], ["O", 0.5517, 0.8579, 0.1748], ["Si", 0.0987, 0.321, 0.8639], ["O", 0.3219, 0.5089, 0.5663], ["N", 0.8109, 0.1062, 0.829], ["O", 0.5043, 0.9407, 0.4069], ["O", 0.76, 0.0097, 0.5903], ["Mg", 0.8332, 0.4699, 0.676], ["O", 0.1225, 0.5903, 0.6161], ["Si", 0.1384, 0.7931, 0.0833], ["Mg", 0.6142, 0.3943, 0.5951], ["Si", 0.0474, 0.5072, 0.7], ["Si", 0.7163, 0.9913, 0.8676], ["O", 0.4019, 0.2108, 0.9975], ["Si", 0.3871, 0.369, 0.276], ["Si", 0.2563, 0.6197, 0.6192], ["Mg", 0.9526, 0.0928, 0.4517], ["Si", 0.2337, 0.9221, 0.8613], ["Si", 0.7003, 0.6453, 0.4996], ["Mg", 0.5492, 0.1367, 0.9905], ["O", 0.3133, 0.5375, 0.9455], ["O", 0.7946, 0.3898, 0.0274], ["Mg", 0.4517, 0.9928, 0.7769], ["Mg", 0.1086, 0.5883, 0.2584], ["Mg", 0.2072, 0.0445, 0.5432], ["O", 0.2183, 0.597, 0.3775], ["O", 0.3917, 0.1563, 0.7842], ["Si", 0.9044, 0.7047, 0.1258], ["Si", 0.91, 0.3128, 0.0558], ["Mg", 0.1891, 0.1922, 0.3098], ["O", 0.9819, 0.9309, 0.3495], ["O", 0.5938, 0.6313, 0.4034], ["O", 0.7177, 0.8734, 0.7941], ["Si", 0.7139, 0.1346, 0.5657], ["O", 0.9544, 0.6451, 0.2433], ["Mg", 0.3339, 0.5874, 0.1001], ["N", 0.6717, 0.2271, 0.6705], ["Si", 0.5698, 0.5553, 0.2903], ["O", 0.7322, 0.5819, 0.8279], ["Mg", 0.4964, 0.988, 0.2519], ["N", 0.1346, 0.4506, 0.8037], ["O", 0.9601, 0.3471, 0.1763], ["O", 0.1901, 0.6785, 0.1397], ["Si", 0.3308, 0.3795, 0.6235], ["Mg", 0.1371, 0.0619, 0.0554], ["O", 0.6389, 0.3448, 0.4424], ["Mg", 0.1905, 0.4449, 0.445], ["Mg", 0.8908, 0.7906, 0.3391], ["O", 0.639, 0.7322, 0.0307], ["O", 0.2177, 0.2732, 0.9195], ["O", 0.6444, 0.7546, 0.5571], ["O", 0.1887, 0.829, 0.9618], ["Si", 0.2675, 0.7212, 0.4032], ["O", 0.8221, 0.3537, 0.7956], ["O", 0.0313, 0.2296, 0.3659], ["Mg", 0.0366, 0.0623, 0.7627], ["Mg", 0.3816, 0.711, 0.8747], ["O", 0.5951, 0.3144, 0.1075], ["O", 0.7055, 0.2277, 0.2719], ["O", 0.3838, 0.751, 0.3469], ["O", 0.5809, 0.0192, 0.8783], ["Mg", 0.2814, 0.2905, 0.0796], ["Mg", 0.6758, 0.7359, 0.8657], ["Si", 0.6025, 0.5344, 0.8347], ["O", 0.9885, 0.4156, 0.6156], ["O", 0.4061, 0.7332, 0.0383], ["O", 0.5702, 0.438, 0.7482], ["O", 0.5306, 0.6503, 0.8332], ["Si", 0.6598, 0.3515, 0.9943], ["O", 0.584, 0.1192, 0.4983], ["O", 0.1629, 0.8075, 0.3726], ["Mg", 0.8415, 0.5419, 0.322], ["O", 0.2876, 0.7286, 0.5449], ["Si", 0.5835, 0.2212, 0.2089], ["O", 0.9431, 0.5659, 0.7628], ["O", 0.2804, 0.3365, 0.3574], ["Si", 0.317, 0.163, 0.9002], ["O", 0.1396, 0.9076, 0.1731], ["O", 0.5139, 0.9488, 0.6302], ["O", 0.2139, 0.326, 0.5802], ["Si", 0.4857, 0.0207, 0.5174], ["O", 0.8729, 0.1838, 0.0504], ["Si", 0.1161, 0.9239, 0.3151], ["O", 0.472, 0.4685, 0.3263], ["O", 0.6939, 0.5244, 0.2407], ["Mg", 0.4905, 0.2476, 0.4493], ["N", 0.8108, 0.1886, 0.4744], ["O", 0.8513, 0.6119, 0.0418], ["Mg", 0.5146, 0.2734, 0.7615], ["O", 0.5734, 0.0947, 0.1531], ["O", 0.179, 0.1872, 0.1504], ["N", 0.7808, 0.9748, 0.9957], ["O", 0.8142, 0.6714, 0.4271], ["O", 0.0089, 0.0485, 0.9441], ["O", 0.1523, 0.9446, 0.7538], ["O", 0.18, 0.032, 0.3685], ["O", 0.0043, 0.772, 0.0632], ["Mg", 0.6708, 0.8901, 0.6396], ["Mg", 0.5116, 0.7797, 0.4424], ["O", 0.3353, 0.425, 0.1603], ["Si", 0.9798, 0.3428, 0.3127], ["Mg", 0.0605, 0.2645, 0.6138], ["O", 0.7178, 0.5313, 0.572], ["Mg", 0.6938, 0.5776, 0.0814], ["O", 0.8158, 0.7898, 0.189], ["N", 0.463, 0.2464, 0.2797], ["O", 0.0546, 0.4526, 0.3418], ["Si", 0.7458, 0.2372, 0.7941], ["O", 0.2894, 0.6201, 0.7532], ["O", 0.8508, 0.3782, 0.3588], ["Si", 0.8765, 0.0759, 0.9612], ["N", 0.2572, 0.0418, 0.9352], ["Si", 0.5211, 0.7454, 0.1051], ["Mg", 0.7076, 0.8812, 0.1087], ["O", 0.3536, 0.8653, 0.8194], ["O", 0.4501, 0.3252, 0.5884], ["Mg", 0.8674, 0.5067, 0.9002], ["O", 0.5161, 0.6268, 0.1826], ["O", 0.3658, 0.0837, 0.5197]]}, "structure_after_r2scan": {"lattice_angstrom": [[11.736, 0.151, 0.079], [0.151, 11.476, 0.148], [0.079, 0.148, 12.081]], "sites_fractional": [["Si", 0.7547, 0.2799, 0.3914], ["O", 0.008, 0.355, 0.9644], ["N", 0.6484, 0.2543, 0.8975], ["O", 0.3471, 0.4004, 0.7559], ["O", 0.0537, 0.1019, 0.5898], ["O", 0.6056, 0.4827, 0.9676], ["O", 0.0638, 0.2306, 0.7801], ["Si", 0.2716, 0.5013, 0.821], ["O", 0.5247, 0.8696, 0.1808], ["Si", 0.1035, 0.3236, 0.8651], ["O", 0.3239, 0.5173, 0.5663], ["N", 0.8249, 0.103, 0.8271], ["O", 0.4992, 0.9533, 0.4113], ["O", 0.7581, 0.0051, 0.6076], ["Mg", 0.8284, 0.4857, 0.6892], ["O", 0.1178, 0.6041, 0.6202], ["Si", 0.1272, 0.79, 0.0719], ["Mg", 0.62, 0.3951, 0.5957], ["Si", 0.0456, 0.517, 0.7035], ["Si", 0.7259, 0.9864, 0.8621], ["O", 0.4089, 0.201, 0.999], ["Si", 0.3922, 0.353, 0.2689], ["Si", 0.2525, 0.6287, 0.6168], ["Mg", 0.961, 0.0901, 0.4542], ["Si", 0.2329, 0.9248, 0.862], ["Si", 0.6974, 0.6435, 0.4924], ["Mg", 0.5616, 0.1301, 0.9889], ["O", 0.3164, 0.5389, 0.9371], ["O", 0.7977, 0.3925, 0.0264], ["Mg", 0.4576, 0.9893, 0.776], ["Mg", 0.1055, 0.6053, 0.2655], ["Mg", 0.2055, 0.0289, 0.6039], ["O", 0.2317, 0.5857, 0.3704], ["O", 0.3965, 0.1563, 0.7882], ["Si", 0.8897, 0.717, 0.1209], ["Si", 0.9135, 0.311, 0.0567], ["Mg", 0.194, 0.1775, 0.3086], ["O", 0.9812, 0.934, 0.3436], ["O", 0.5873, 0.622, 0.4049], ["O", 0.7308, 0.8644, 0.7954], ["Si", 0.714, 0.1326, 0.5728], ["O", 0.9452, 0.6501, 0.233], ["Mg", 0.325, 0.5809, 0.0931], ["N", 0.6803, 0.2325, 0.6737], ["Si", 0.567, 0.5487, 0.2928], ["O", 0.733, 0.5824, 0.8243], ["Mg", 0.4771, 0.0107, 0.26], ["N", 0.1356, 0.4563, 0.8039], ["O", 0.9613, 0.343, 0.1749], ["O", 0.178, 0.6699, 0.1283], ["Si", 0.3341, 0.3833, 0.6215], ["Mg", 0.1371, 0.0597, 0.0581], ["O", 0.6452, 0.3494, 0.441], ["Mg", 0.197, 0.434, 0.4352], ["Mg", 0.8811, 0.7984, 0.3314], ["O", 0.6248, 0.7439, 0.0401], ["O", 0.2245, 0.2768, 0.921], ["O", 0.6412, 0.7588, 0.543], ["O", 0.1804, 0.8237, 0.9513], ["Si", 0.2662, 0.7168, 0.3958], ["O", 0.8292, 0.3566, 0.8003], ["O", 0.0369, 0.2225, 0.3623], ["Mg", 0.0177, 0.0662, 0.7693], ["Mg", 0.3786, 0.7099, 0.8808], ["O", 0.6021, 0.3103, 0.1062], ["O", 0.7167, 0.2265, 0.2727], ["O", 0.3814, 0.7585, 0.3442], ["O", 0.5883, 0.0175, 0.87], ["Mg", 0.2843, 0.2854, 0.077], ["Mg", 0.6808, 0.7376, 0.8852], ["Si", 0.6019, 0.539, 0.8337], ["O", 0.9867, 0.4245, 0.624], ["O", 0.3952, 0.7322, 0.0432], ["O", 0.5702, 0.4437, 0.748], ["O", 0.5325, 0.661, 0.8381], ["Si", 0.6648, 0.3516, 0.9928], ["O", 0.5778, 0.1233, 0.5154], ["O", 0.1483, 0.7832, 0.3479], ["Mg", 0.8393, 0.542, 0.3137], ["O", 0.2746, 0.738, 0.5338], ["Si", 0.6003, 0.2118, 0.2057], ["O", 0.943, 0.5793, 0.7692], ["O", 0.2883, 0.3195, 0.3529], ["Si", 0.3228, 0.1608, 0.9031], ["O", 0.1314, 0.9035, 0.1605], ["O", 0.5154, 0.9384, 0.6339], ["O", 0.2175, 0.3304, 0.5781], ["Si", 0.4802, 0.0204, 0.5281], ["O", 0.8744, 0.1796, 0.0509], ["Si", 0.1141, 0.9161, 0.3015], ["O", 0.474, 0.4516, 0.3233], ["O", 0.6921, 0.5192, 0.2408], ["Mg", 0.501, 0.2594, 0.4446], ["N", 0.8094, 0.1781, 0.4748], ["O", 0.8328, 0.6262, 0.0388], ["Mg", 0.5194, 0.2748, 0.7631], ["O", 0.5991, 0.082, 0.1509], ["O", 0.1842, 0.1827, 0.1511], ["N", 0.7778, 0.9713, 0.9928], ["O", 0.8093, 0.6702, 0.4168], ["O", 0.0118, 0.0406, 0.9483], ["O", 0.1567, 0.9585, 0.7522], ["O", 0.1935, 0.0126, 0.3476], ["O", 0.9916, 0.7781, 0.0531], ["Mg", 0.6726, 0.8765, 0.6457], ["Mg", 0.5078, 0.786, 0.4366], ["O", 0.3429, 0.415, 0.156], ["Si", 0.9856, 0.3402, 0.3079], ["Mg", 0.0637, 0.2695, 0.6198], ["O", 0.7197, 0.5329, 0.5735], ["Mg", 0.6787, 0.5819, 0.0878], ["O", 0.8028, 0.806, 0.187], ["N", 0.4739, 0.2244, 0.2757], ["O", 0.0594, 0.452, 0.3341], ["Si", 0.7542, 0.2393, 0.7945], ["O", 0.2894, 0.628, 0.7473], ["O", 0.8568, 0.3756, 0.3579], ["Si", 0.8781, 0.0701, 0.9638], ["N", 0.2572, 0.0404, 0.9383], ["Si", 0.5057, 0.7531, 0.1136], ["Mg", 0.6852, 0.91, 0.1188], ["O", 0.3528, 0.8662, 0.8181], ["O", 0.4555, 0.3284, 0.5855], ["Mg", 0.8687, 0.5163, 0.9051], ["O", 0.5122, 0.627, 0.1889], ["O", 0.3531, 0.0718, 0.5442]]}, "run_times": ["r²SCAN and HSE06 on the channel's crystal in our DFT code (4 atoms): 11 s on 16 vCPUs (Intel Xeon).", "melt, quench and vibrations of the glass with PET-MAD, 6 runs (126 atoms): 2,773 to 2,915 s each on 4 vCPUs (AMD EPYC).", "r²SCAN relaxation of the glass in our DFT code, 6 runs (126 atoms): 111 to 414 s each on 16 vCPUs (AMD EPYC).", "levels of the glass in our DFT code, once with HSE06 and twice with dielectric-dependent PBE0, 6 runs (126 atoms): 285 to 457 s each on 16 vCPUs (AMD EPYC).", "melt and quench of the insulator on the channel with PET-MAD, 10 runs (308 atoms): 1,350 to 2,013 s each on 16 vCPUs (AMD EPYC).", "r²SCAN relaxation of the stack in our DFT code, 10 runs (398 atoms): 383 to 1,468 s each on 16 vCPUs (Intel Xeon)."]}